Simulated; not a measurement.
{"material": "amorphous Hf₂Si₂O₅N₂", "defect": "Ag in place of Si", "method": "These results are calculated by density functional theory, in the hybrid HSE06 unless a key names another functional. The film is modelled by 6 periodic cells, with no surface, which were chosen from 12 for a low energy, a wide gap and few dangling bonds. First the learned potential PET-MAD-S 1.6 quenched them from the melt at about 70 K/ps, with springs to keep hot anions from pairing. r²SCAN then aged each by keeping whichever of over 100 local disturbances lowered it, and r²SCAN+rVV10 relaxed it to zero stress. Plain r²SCAN then relaxed its atoms once more. Each site is a random Si atom of a cell. The film only relaxes about the defect, and isn't melted or annealed with it, so an impurity that was there during growth may be bonded otherwise. Our plane-wave PAW DFT code relaxed each charge at fixed volume and spin, first in r²SCAN (500 eV) from distorted starts and from the neighbouring charges' structures, and then in HSE06 (450 eV) from the best of those, at Γ. Spin–orbit coupling and zero-point motion are left out. Charged cells have Kumagai and Oba's correction, and vertical levels that of Gake et al., both in our own code, with the film's dielectric constants from perturbation theory in r²SCAN, at Γ in one to three of its cells.", "known_error": "In our tests, mostly on vacancies, H and main-group guests in oxides and nitrides, a site's thermodynamic level in HSE06 moved by 0.05 eV in VASP at the same structures (root mean square), by 0.2 in a cell four times as large, and by 0.2 with 60% more starts, which moved a mean of six sites by 0.1. Most hardly moved, and a few by 1 eV or more. Those starts moved HSE06's vertical levels by 0.4 eV, and formation energies in both HSE06 and r²SCAN by 0.2, apart from two sites in Si₃N₄. Where we compared them, HSE06's gaps of such cells lay from about 1.5 eV under measured ones (SiO₂ and AlN) to about 1 over (Nb₂O₅), so whether a level near an edge is in a real film's gap isn't settled.", "check_against_measurements": "We found no measured level of an identified defect in an amorphous nitride. In HSE06, eleven vertical levels in amorphous oxides were 0.9 eV from measured absorption, photoemission and detrapping energies (root mean square), which misses our bar of 0.6, though an absorption also has the attraction that these leave out. The error in a change was 1.2 eV, against 2.1 for predicting none. HSE06's thermodynamic levels in two silicate glasses failed against redox potentials in melts: under 80% of pairs were in order, and changes were worse than predicting none. A melt compensates each charge and these cells don't, and the errors follow the defect's charge, by about 1 eV for each unit.", "warnings": [], "definitions": "A level is the Fermi level at which two relaxed charges are equal in energy, whatever barrier lies between them. A vertical level keeps the atoms of its first charge, and has no attraction between electron and hole. Each method's edges are its own highest filled and lowest empty levels of the same cell with nothing added. They can be tail states, and they and the film's own traps can lie on the miscoordinated atoms that a fast quench leaves. U is the level at which a charge gains an electron less that at which it loses one. It is given only at sites where every carrier is on or beside the defect, and the spin on the Ag changes in both steps with no bond between anions made or broken, so its mean needn't be the difference of the mean levels. A carrier counts as spread if under about half of it lies in a sphere of 15 atoms' volume. So small a cell can't hold a shallow, hydrogen-like state. A state with no unpaired electron is spin-restricted. Each method has its own state of each charge, which is the lowest that it found, except that one with a spread carrier has to be 0.7 eV lower to count, and one with a carrier trapped elsewhere 0.5 eV. Charges that weren't tried can be lower, as the film itself can trap further carriers. A bond is any contact within 0.45 Å of the covalent radii's sum that no third atom bridges at over 80°. Formation energies have the Fermi level at the method's own valence edge, and exchange atoms with fcc Ag and Si. They leave out what the glass itself gained, where undoing the defect shows a gain. If the Ag held all the change, its formal valence would be the charge plus 4. An atom's spin or share is that in its Voronoi cell.", "charges_tried": ["0", "−1", "−2", "−3"], "site": "5 of 6", "place_angstrom": [7.07, 9.29, 11.37], "bonds_of_the_Si_that_was_there_in_r2scan": "O at 1.62, O at 1.69, N at 1.71, N at 1.71 Å", "the_host_cells_atoms_by_number_of_bonds_in_r2scan": {"Hf": {"4": 2, "5": 2, "6": 10, "7": 6}, "N": {"3": 11, "4": 8, "5": 1}, "O": {"2": 23, "3": 24, "4": 3}, "Si": {"4": 20}}, "structure_before_relaxing_made_from_the_r2scan_host": {"lattice_angstrom": [[10.618, -0.481, -0.106], [-0.513, 11.614, -0.284], [-0.089, -0.256, 11.61]], "positions_angstrom": {"Hf1": [6.09, 10.87, 4.7], "Hf2": [5.88, 0.7, 11.68], "Hf3": [9.76, 3.67, 6.21], "Hf4": [1.76, 4.45, 9.17], "Hf5": [2.47, 8.96, 8.69], "Hf6": [9.91, 1.91, 2.24], "Hf7": [1.46, 0.13, 4.27], "Hf8": [2.86, 9.08, 4.97], "Hf9": [1.27, 7.53, 0.09], "Hf10": [4.61, 1.4, 3.72], "Hf11": [6.99, 8.47, 8.68], "Hf12": [1.08, 6.0, 3.4], "Hf13": [9.9, 6.25, 8.95], "Hf14": [1.81, 0.58, 9.73], "Hf15": [5.32, -0.4, 8.41], "Hf16": [8.43, -0.03, 9.3], "Hf17": [5.89, 6.72, 4.88], "Hf18": [1.42, 6.44, 6.51], "Hf19": [10.07, 9.62, 10.82], "Hf20": [10.38, 9.17, 7.0], "N21": [6.14, 7.63, 6.65], "N22": [10.36, 0.13, 10.39], "N23": [6.43, 0.44, 9.86], "N24": [4.68, 5.22, 5.79], "N25": [2.71, 1.22, 2.49], "N26": [1.7, 9.86, 3.48], "N27": [3.56, 3.17, 3.98], "N28": [1.33, 4.07, 2.5], "N29": [8.08, 9.82, 10.1], "N30": [0.23, 5.09, 7.69], "N31": [3.77, 3.9, 9.77], "N32": [4.62, 10.05, 6.0], "N33": [8.84, 2.13, 9.4], "N34": [4.44, 7.88, 3.98], "N35": [3.41, 7.6, 6.94], "N36": [6.13, 10.68, 0.53], "N37": [3.26, 1.52, 11.28], "N38": [-0.24, 3.24, 0.46], "N39": [10.15, 5.33, 4.83], "N40": [0.63, 1.97, 3.83], "O41": [10.26, 7.29, 3.1], "O42": [2.8, 5.41, 7.72], "O43": [8.35, 2.83, 2.98], "O44": [2.47, 7.1, 2.05], "O45": [5.02, 6.34, 1.87], "O46": [7.47, 2.22, 0.49], "O47": [5.77, 5.27, 11.04], "O48": [8.82, 7.84, 8.15], "O49": [6.4, 3.51, 9.19], "O50": [4.63, 1.17, 7.47], "O51": [4.69, 9.06, 8.51], "O52": [9.15, 0.14, 1.98], "O53": [9.87, 9.94, 2.9], "O54": [4.3, 8.8, 1.39], "O55": [5.83, 2.0, 2.27], "O56": [2.04, 4.97, 5.07], "O57": [7.78, 6.66, 4.2], "O58": [4.47, 3.91, 0.88], "O59": [8.12, 3.71, 7.21], "O60": [2.02, 1.0, 7.81], "O61": [5.23, 5.86, 8.55], "O62": [1.74, 7.43, 4.76], "O63": [2.45, 8.1, 10.43], "O64": [8.56, 4.93, 9.47], "O65": [5.99, 1.1, 5.02], "O66": [6.79, 4.5, 1.77], "O67": [2.13, 4.4, -0.09], "O68": [7.2, 9.95, 3.24], "O69": [10.13, 1.73, 6.39], "O70": [0.36, 5.96, 1.21], "O71": [8.37, 9.26, 0.91], "O72": [1.72, 9.71, 6.63], "O73": [3.01, 10.9, 9.09], "O74": [3.08, 0.7, 5.34], "O75": [7.27, -1.31, 8.09], "O76": [9.26, 10.97, 7.5], "O77": [0.87, 5.91, 10.16], "O78": [10.39, 10.8, 5.43], "O79": [0.55, 10.12, 9.12], "O80": [3.05, 3.07, 6.58], "O81": [-0.44, 8.03, 10.62], "O82": [4.67, 10.92, 3.02], "O83": [0.99, 2.65, 9.65], "O84": [9.69, 7.99, 5.55], "O85": [0.76, 7.8, 7.92], "O86": [1.76, -0.21, 0.22], "O87": [0.51, 9.14, 1.12], "O88": [6.41, 8.04, 10.59], "O89": [8.33, -0.1, 5.69], "O90": [3.76, 11.34, 0.65], "Si91": [7.13, 2.93, 1.91], "Si92": [9.35, 6.81, 4.5], "Si93": [3.2, 1.47, 6.83], "Si94": [5.55, 5.13, 0.95], "Si95": [10.17, 1.83, 10.39], "Si96": [4.04, 7.54, 2.38], "Si97": [8.38, 10.25, 2.23], "Si98": [0.35, 9.21, 2.73], "Si99": [4.81, 8.63, 6.88], "Si100": [9.75, 0.18, 6.35], "Si101": [8.0, 3.52, 8.86], "Si102": [0.84, 4.42, 0.93], "Si103": [4.27, 6.06, 7.24], "Si104": [4.78, 10.32, 1.49], "Si105": [3.4, 3.22, 11.27], "Si106": [2.08, 2.71, 3.21], "Si107": [3.43, 4.12, 5.36], "Si108": [5.3, 4.61, 9.61], "Si109": [2.92, 0.67, 0.92], "Ag110": [7.07, 9.29, 11.37]}}, "gap_in_hse06_ev": 4.62, "gap_in_r2scan_ev": 3.65, "levels": [{"charges": "0/−1", "above_valence_edge_in_hse06_ev": 1.31, "below_conduction_edge_in_hse06_ev": 3.31, "above_valence_edge_in_r2scan_ev": 1.01, "notes_on_hse06": ["Here a carrier lies mainly on the film's atoms beyond the defect's first neighbours at charge 0 and −1, in a trap that the film has anyway or that the defect made."]}, {"charges": "−1/−2", "above_valence_edge_in_hse06_ev": 2.26, "below_conduction_edge_in_hse06_ev": 2.36, "above_valence_edge_in_r2scan_ev": 1.19, "notes_on_hse06": ["Here a carrier lies mainly on the film's atoms beyond the defect's first neighbours at charge −1, in a trap that the film has anyway or that the defect made."]}, {"charges": "−2/−3", "above_valence_edge_in_hse06_ev": 1.69, "below_conduction_edge_in_hse06_ev": 2.93, "above_valence_edge_in_r2scan_ev": 1.25}, {"charges": "−1/−3", "above_valence_edge_in_hse06_ev": 1.97, "below_conduction_edge_in_hse06_ev": 2.65, "above_valence_edge_in_r2scan_ev": 1.22, "notes_on_hse06": ["Here a carrier lies mainly on the film's atoms beyond the defect's first neighbours at charge −1, in a trap that the film has anyway or that the defect made."]}], "vertical_levels": [{"from_charge": "−2", "to_charge": "−1", "above_valence_edge_in_hse06_ev": 0.41, "below_conduction_edge_in_hse06_ev": 4.2}, {"from_charge": "−2", "to_charge": "−3", "above_valence_edge_in_hse06_ev": 2.87, "below_conduction_edge_in_hse06_ev": 1.75}, {"from_charge": "−3", "to_charge": "−2", "above_valence_edge_in_hse06_ev": 0.76, "below_conduction_edge_in_hse06_ev": 3.86}], "states_in_hse06": [{"charge": "0", "unpaired_electrons": 1, "carriers": "some trapped elsewhere in the film", "lowest_of_the_charges_tried_at_fermi_levels": "below 1.31 eV", "formation_energy_in_r2scan_ev": 6.88, "bonds_of_the_added_Ag": "O at 2.11, N at 2.15 Å", "new_bonds_between_anions": ["N22–N29 at 1.37 Å"], "atoms_with_most_spin": [{"atom": "N29", "spin": 0.6, "from_the_added_atom_angstrom": 3.9, "bonds": "N at 1.37, Hf at 2.14, Hf at 2.42 Å"}, {"atom": "N22", "spin": 0.27, "from_the_added_atom_angstrom": 4.6, "bonds": "N at 1.37, Si at 1.85, Hf at 2.24, Hf at 2.43, Hf at 2.59 Å"}], "trapped_pairs": [{"what": "two holes, in a new bond", "mainly_on": [{"atom": "N22", "from_the_added_atom_angstrom": 4.6, "bonds": "N at 1.37, Si at 1.85, Hf at 2.24, Hf at 2.43, Hf at 2.59 Å"}, {"atom": "N29", "from_the_added_atom_angstrom": 3.9, "bonds": "N at 1.37, Hf at 2.14, Hf at 2.42 Å"}]}], "other_minima": [{"uncorrected_energy_over_this_in_hse06_ev": 0.6, "unpaired_electrons": 1}, {"uncorrected_energy_over_this_in_hse06_ev": 1.41, "unpaired_electrons": 1, "carriers": "on or beside the defect"}, {"uncorrected_energy_over_this_in_hse06_ev": 1.75, "unpaired_electrons": 1, "carriers": "on or beside the defect"}], "unpaired_electrons_tried_in_either_method": [1, 3], "starts": {"HSE06": 5, "r²SCAN": 23}, "largest_force_ev_per_angstrom": 0.048, "relaxed_positions_of_atoms_that_moved_over_0.15_angstrom": {"Hf1": [6.19, 11.33, 5.36], "Hf2": [6.76, -0.19, 12.32], "Hf5": [2.25, 8.9, 8.67], "Hf6": [9.72, 1.58, 2.05], "Hf7": [1.68, 0.27, 4.29], "Hf8": [2.79, 9.22, 5.07], "Hf10": [4.76, 1.49, 3.65], "Hf11": [7.25, 7.72, 8.23], "Hf13": [9.65, 6.11, 9.14], "Hf14": [2.0, 0.57, 9.67], "Hf15": [5.45, -0.49, 8.76], "Hf16": [8.48, -0.27, 9.12], "Hf17": [5.85, 6.76, 4.67], "Hf18": [1.26, 6.48, 6.57], "Hf19": [10.58, 9.58, 10.99], "Hf20": [10.25, 9.44, 6.94], "N21": [6.04, 7.61, 6.4], "N22": [10.3, -0.02, 10.71], "N23": [6.85, -0.48, 10.36], "N24": [4.52, 5.39, 5.61], "N25": [2.93, 1.23, 2.38], "N26": [1.42, 9.92, 3.62], "N28": [1.47, 4.15, 2.46], "N29": [9.4, 11.23, 11.69], "N32": [4.53, 10.12, 6.17], "N33": [8.69, 1.8, 9.49], "N34": [4.62, 8.19, 3.65], "N35": [3.43, 7.74, 7.13], "N36": [6.61, 9.68, 1.62], "N37": [3.09, 1.58, 11.15], "N39": [10.2, 5.48, 4.99], "N40": [0.65, 1.79, 3.42], "O43": [8.68, 3.13, 2.79], "O46": [7.59, 1.94, 0.8], "O47": [5.55, 5.47, 10.93], "O48": [8.53, 9.29, 8.24], "O49": [6.42, 3.54, 9.34], "O50": [4.79, 1.12, 7.79], "O51": [5.39, 9.02, 8.48], "O52": [8.34, 0.15, 2.55], "O53": [9.36, 9.67, 2.67], "O54": [4.14, 8.9, 1.36], "O55": [6.06, 2.56, 2.73], "O56": [1.92, 4.9, 5.13], "O59": [8.13, 3.44, 7.36], "O60": [2.25, 1.11, 7.84], "O61": [5.27, 5.81, 8.36], "O62": [1.93, 7.41, 4.77], "O64": [8.88, 4.41, 9.75], "O65": [5.85, 1.39, 5.25], "O66": [6.95, 4.59, 1.36], "O68": [7.12, 9.93, 4.17], "O69": [10.62, 2.05, 6.17], "O71": [7.9, 7.3, -1.66], "O73": [3.05, 10.73, 9.07], "O74": [3.25, 0.68, 5.46], "O75": [7.18, -0.26, 7.66], "O76": [9.58, 11.46, 7.44], "O78": [10.39, 10.98, 5.29], "O80": [3.4, 3.1, 6.62], "O82": [4.72, 10.94, 3.3], "O83": [0.84, 2.53, 9.6], "O84": [9.58, 8.19, 5.54], "O85": [0.55, 7.86, 7.95], "O86": [2.28, -0.4, 0.16], "O88": [8.54, 6.47, 7.52], "O89": [8.54, 0.58, 5.61], "O90": [4.4, 11.84, 0.65], "Si91": [7.32, 3.1, 1.93], "Si93": [3.51, 1.5, 6.9], "Si96": [3.95, 7.5, 2.18], "Si97": [7.82, 10.21, 2.75], "Si98": [0.11, 9.25, 2.79], "Si100": [9.99, 0.58, 6.24], "Si101": [8.01, 3.29, 8.99], "Si104": [5.13, 9.56, 2.55], "Si106": [2.12, 2.68, 3.01], "Si109": [3.34, 0.71, 0.82], "Ag110": [7.1, 8.12, 11.62]}}, {"charge": "−1", "unpaired_electrons": 0, "carriers": "some trapped elsewhere in the film", "lowest_of_the_charges_tried_at_fermi_levels": "above 1.31 eV and below 1.97 eV", "formation_energy_in_r2scan_ev": 7.89, "correction_included_in_hse06_ev": 0.07, "bonds_of_the_added_Ag": "O at 2.12, N at 2.16 Å", "new_bonds_between_anions": ["N22–N29 at 1.53 Å"], "trapped_pairs": [{"what": "two holes, in a new bond", "mainly_on": [{"atom": "N22", "from_the_added_atom_angstrom": 4.7, "bonds": "N at 1.53, Si at 1.78, Hf at 2.21, Hf at 2.26, Hf at 2.41 Å"}, {"atom": "N29", "from_the_added_atom_angstrom": 3.7, "bonds": "N at 1.53, Hf at 2.09, Hf at 2.46, Hf at 2.88 Å"}]}], "other_minima": [{"uncorrected_energy_over_this_in_hse06_ev": 0.71, "unpaired_electrons": 0, "carriers": "on or beside the defect"}, {"uncorrected_energy_over_this_in_hse06_ev": 1.62, "unpaired_electrons": 2, "carriers": "on or beside the defect"}], "unpaired_electrons_tried_in_either_method": [0, 2], "starts": {"HSE06": 3, "r²SCAN": 45}, "largest_force_ev_per_angstrom": 0.057, "relaxed_positions_of_atoms_that_moved_over_0.15_angstrom": {"Hf1": [6.21, 11.35, 5.41], "Hf2": [6.82, -0.22, 12.29], "Hf5": [2.24, 8.91, 8.7], "Hf6": [9.73, 1.52, 1.96], "Hf7": [1.67, 0.28, 4.28], "Hf8": [2.78, 9.24, 5.08], "Hf10": [4.78, 1.48, 3.63], "Hf11": [7.23, 7.72, 8.24], "Hf13": [9.65, 6.14, 9.14], "Hf14": [1.96, 0.57, 9.71], "Hf15": [5.46, -0.48, 8.73], "Hf16": [8.52, -0.29, 9.26], "Hf17": [5.84, 6.74, 4.67], "Hf18": [1.29, 6.5, 6.58], "Hf19": [10.5, 9.65, 11.01], "Hf20": [10.24, 9.46, 6.96], "N21": [6.0, 7.58, 6.4], "N22": [10.36, 0.01, 10.53], "N23": [6.76, -0.44, 10.33], "N24": [4.52, 5.37, 5.61], "N25": [2.95, 1.24, 2.37], "N26": [1.41, 9.93, 3.62], "N27": [3.45, 3.07, 4.02], "N28": [1.51, 4.16, 2.46], "N29": [9.14, 11.15, 11.53], "N32": [4.53, 10.11, 6.17], "N33": [8.7, 1.81, 9.51], "N34": [4.62, 8.18, 3.64], "N35": [3.42, 7.74, 7.12], "N36": [6.6, 9.66, 1.64], "N37": [3.12, 1.58, 11.15], "N39": [10.2, 5.49, 5.0], "N40": [0.65, 1.79, 3.36], "O43": [8.74, 3.09, 2.75], "O46": [7.57, 1.95, 0.8], "O47": [5.58, 5.46, 10.94], "O48": [8.53, 9.27, 8.28], "O50": [4.77, 1.12, 7.77], "O51": [5.39, 9.01, 8.48], "O52": [8.34, 0.14, 2.56], "O53": [9.34, 9.67, 2.7], "O54": [4.13, 8.88, 1.35], "O55": [6.09, 2.61, 2.79], "O56": [1.92, 4.9, 5.13], "O59": [8.16, 3.44, 7.37], "O60": [2.22, 1.06, 7.84], "O61": [5.28, 5.82, 8.37], "O62": [1.94, 7.42, 4.77], "O64": [8.88, 4.43, 9.75], "O65": [5.83, 1.38, 5.25], "O66": [6.97, 4.59, 1.38], "O68": [7.11, 9.94, 4.2], "O69": [10.63, 2.04, 6.17], "O71": [7.89, 7.29, -1.66], "O73": [3.05, 10.72, 9.08], "O74": [3.22, 0.66, 5.47], "O75": [7.22, -0.28, 7.68], "O76": [9.51, 11.44, 7.41], "O78": [10.38, 10.99, 5.28], "O80": [3.35, 3.08, 6.63], "O82": [4.67, 10.92, 3.29], "O83": [0.87, 2.58, 9.56], "O84": [9.57, 8.2, 5.55], "O85": [0.55, 7.85, 7.96], "O86": [2.27, -0.38, 0.18], "O88": [8.53, 6.48, 7.51], "O89": [8.54, 0.64, 5.57], "O90": [4.44, 11.85, 0.69], "Si91": [7.34, 3.1, 1.94], "Si93": [3.47, 1.48, 6.91], "Si96": [3.94, 7.49, 2.18], "Si97": [7.8, 10.21, 2.78], "Si98": [0.1, 9.26, 2.8], "Si100": [9.97, 0.58, 6.24], "Si101": [8.02, 3.29, 8.99], "Si104": [5.11, 9.56, 2.54], "Si106": [2.13, 2.68, 2.99], "Si109": [3.37, 0.71, 0.81], "Ag110": [7.11, 8.1, 11.64]}}, {"charge": "−2", "unpaired_electrons": 1, "carriers": "on or beside the defect", "formation_energy_in_r2scan_ev": 9.08, "correction_included_in_hse06_ev": 0.01, "bonds_of_the_added_Ag": "N at 2.11, N at 2.24, N at 2.31, O at 2.32 Å", "atoms_with_most_spin": [{"atom": "N29", "spin": 0.31, "from_the_added_atom_angstrom": 2.1, "bonds": "Hf at 2.09, Ag at 2.11, Hf at 2.15, Hf at 2.21 Å"}, {"atom": "Ag110", "spin": 0.27}, {"atom": "N23", "spin": 0.23, "from_the_added_atom_angstrom": 2.3, "bonds": "Hf at 2.05, Hf at 2.10, Hf at 2.20, Ag at 2.31 Å"}], "other_minima": [{"uncorrected_energy_over_this_in_hse06_ev": 0.33, "unpaired_electrons": 1}, {"uncorrected_energy_over_this_in_hse06_ev": 1.35, "unpaired_electrons": 1, "carriers": "some trapped elsewhere in the film"}], "unpaired_electrons_tried_in_either_method": [1], "starts": {"HSE06": 3, "r²SCAN": 29}, "largest_force_ev_per_angstrom": 0.032, "relaxed_positions_of_atoms_that_moved_over_0.15_angstrom": {"Hf1": [5.69, 11.67, 5.58], "Hf2": [6.16, 0.59, 12.33], "Hf5": [2.24, 8.92, 8.64], "Hf6": [9.9, 2.15, 2.45], "Hf7": [1.02, 0.21, 4.05], "Hf8": [2.83, 9.23, 5.0], "Hf10": [4.37, 1.28, 3.54], "Hf11": [7.22, 7.91, 8.54], "Hf13": [9.77, 6.19, 9.03], "Hf15": [5.23, -0.43, 8.72], "Hf20": [10.26, 9.17, 6.89], "N23": [6.43, -0.07, 10.41], "N25": [2.27, 1.31, 2.45], "N29": [8.08, 9.46, 9.64], "N30": [0.28, 4.91, 7.59], "N32": [4.46, 10.1, 6.3], "N33": [8.66, 1.93, 9.57], "N35": [3.51, 7.65, 7.18], "N36": [6.59, 11.01, 1.48], "N37": [2.99, 1.57, 11.22], "N40": [0.59, 2.29, 4.18], "O43": [8.37, 3.15, 3.32], "O44": [2.59, 7.26, 2.01], "O45": [5.0, 6.28, 2.03], "O46": [7.81, 2.15, 1.02], "O47": [5.56, 5.48, 11.12], "O48": [9.0, 7.76, 7.75], "O49": [6.55, 3.68, 9.48], "O50": [4.58, 0.97, 7.37], "O51": [5.29, 9.13, 8.58], "O52": [9.5, 0.24, 2.64], "O53": [9.75, 9.77, 2.95], "O54": [4.82, 8.92, 1.7], "O55": [5.87, 2.2, 2.45], "O56": [2.17, 5.03, 4.98], "O57": [7.81, 6.5, 4.21], "O59": [8.18, 3.81, 7.43], "O64": [9.23, 4.4, 9.78], "O65": [5.58, 1.67, 5.03], "O68": [7.21, 9.41, 3.1], "O69": [9.7, 1.65, 6.51], "O71": [8.73, 9.72, 0.72], "O73": [2.89, 10.81, 9.11], "O74": [2.93, 0.65, 5.23], "O75": [6.99, 0.11, 7.76], "O76": [8.9, 10.78, 7.34], "O77": [1.01, 5.97, 10.06], "O78": [10.22, 10.9, 5.39], "O79": [0.45, 10.12, 8.98], "O80": [3.16, 3.02, 6.49], "O82": [4.89, 10.87, 3.65], "O83": [0.84, 2.62, 9.67], "O84": [9.71, 8.06, 5.34], "O86": [1.86, -0.31, 0.16], "O88": [7.8, 6.44, 9.55], "O89": [8.13, -0.12, 5.35], "O90": [3.86, 11.93, 1.15], "Si91": [7.2, 3.09, 2.21], "Si93": [3.15, 1.4, 6.71], "Si96": [4.14, 7.62, 2.46], "Si97": [8.27, 10.36, 2.16], "Si99": [4.9, 8.66, 7.02], "Si100": [9.43, 0.1, 6.26], "Si101": [8.13, 3.47, 9.07], "Si104": [5.75, 9.98, 2.57], "Si106": [1.97, 2.82, 3.31], "Ag110": [6.64, 9.61, 11.17]}}, {"charge": "−3", "unpaired_electrons": 0, "carriers": "on or beside the defect", "lowest_of_the_charges_tried_at_fermi_levels": "above 1.97 eV", "formation_energy_in_r2scan_ev": 10.33, "correction_included_in_hse06_ev": 0.4, "bonds_of_the_added_Ag": "N at 2.25, N at 2.37 Å", "other_minima": [{"uncorrected_energy_over_this_in_hse06_ev": 0.16, "unpaired_electrons": 0}], "unpaired_electrons_tried_in_either_method": [0, 2], "starts": {"HSE06": 2, "r²SCAN": 25}, "largest_force_ev_per_angstrom": 0.022, "relaxed_positions_of_atoms_that_moved_over_0.15_angstrom": {"Hf1": [5.67, 11.66, 5.58], "Hf2": [6.19, 0.54, 12.33], "Hf5": [2.23, 8.93, 8.63], "Hf6": [9.89, 2.14, 2.43], "Hf7": [0.98, 0.2, 4.04], "Hf10": [4.37, 1.27, 3.53], "Hf11": [7.22, 7.98, 8.58], "Hf13": [9.75, 6.23, 9.05], "Hf15": [5.21, -0.36, 8.78], "Hf16": [8.25, -0.1, 9.34], "Hf19": [9.8, 9.59, 10.74], "Hf20": [10.25, 9.18, 6.89], "N23": [6.35, 0.11, 10.39], "N25": [2.26, 1.31, 2.45], "N26": [1.61, 9.98, 3.56], "N29": [7.99, 9.51, 9.7], "N30": [0.29, 4.87, 7.56], "N32": [4.43, 10.1, 6.25], "N33": [8.66, 1.95, 9.54], "N35": [3.51, 7.67, 7.17], "N36": [6.65, 10.96, 1.45], "N37": [2.97, 1.58, 11.22], "N40": [0.58, 2.31, 4.19], "O43": [8.38, 3.14, 3.33], "O44": [2.64, 7.2, 2.02], "O45": [5.06, 6.27, 2.03], "O46": [7.86, 2.09, 1.07], "O47": [5.58, 5.46, 11.11], "O48": [8.99, 7.77, 7.76], "O49": [6.54, 3.7, 9.41], "O50": [4.59, 0.99, 7.36], "O51": [5.24, 9.18, 8.58], "O52": [9.55, 0.22, 2.68], "O53": [9.76, 9.73, 3.0], "O54": [4.85, 8.9, 1.69], "O55": [5.87, 2.18, 2.44], "O56": [2.18, 5.03, 4.98], "O57": [7.82, 6.49, 4.23], "O59": [8.17, 3.79, 7.38], "O64": [9.2, 4.43, 9.72], "O65": [5.58, 1.66, 5.01], "O68": [7.23, 9.39, 3.12], "O69": [9.69, 1.62, 6.52], "O71": [8.83, 9.71, 0.76], "O73": [2.86, 10.81, 9.11], "O74": [2.92, 0.67, 5.23], "O75": [6.97, 0.05, 7.76], "O76": [8.88, 10.77, 7.36], "O77": [0.98, 5.95, 10.05], "O78": [10.21, 10.89, 5.41], "O79": [0.43, 10.12, 8.96], "O82": [4.91, 10.88, 3.62], "O83": [0.83, 2.63, 9.66], "O84": [9.72, 8.03, 5.36], "O86": [1.86, -0.31, 0.14], "O87": [0.66, 9.01, 1.2], "O88": [7.79, 6.5, 9.58], "O89": [8.11, -0.13, 5.35], "O90": [3.85, 11.92, 1.14], "Si91": [7.21, 3.05, 2.21], "Si96": [4.18, 7.6, 2.47], "Si97": [8.29, 10.33, 2.14], "Si99": [4.89, 8.7, 7.02], "Si100": [9.41, 0.08, 6.28], "Si101": [8.12, 3.46, 9.01], "Si104": [5.79, 9.98, 2.55], "Si106": [1.97, 2.82, 3.32], "Ag110": [6.33, 9.26, 11.2]}}]}